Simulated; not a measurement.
{"formula": "Ti2Ni2In", "space_group": "P4_2/mnm", "property": "optical response and colour of a metal", "method": {"name": "r²SCAN", "program": "dft", "known_error": "In our tests on 21 metals, its reflectance near 633 nm missed the measured one by 4 percentage points in the median, but by 19 to 28 in copper, TiN and AuAl₂, and in an earlier test by 38 in VN."}, "notes": ["The spectrum is that of independent particles, without local fields or spin–orbit coupling. The free electrons' damping isn't calculated, but taken as 0.1 eV. The transitions between bands are smeared by 0.1 eV, and their lifetimes, which would smooth peaks and dips, are left out.", "A reflectance is a flat surface's at normal incidence, and the colour is that of its mirror reflection in daylight. They and ε are means over polarisations. The film is free-standing and has that mean ε, and the sunlight is AM1.5G. The sphere is far smaller than the wavelength, and a value for a range is a mean over photon energy.", "The lowest plasmon is taken as the first energy at which ε₁ rises through zero with an ε₂ under 2, or under 5 if that zero is sharp. The strongest peak of energy loss can lie far higher. Over 8 eV ε₁ often grazes zero, so the plasmon can be many eV wide, and another zero could have counted. Its energy hasn't been tested against measurement."], "values": {"unscreened_plasma_energy_of_free_electrons_eV": 3.03, "least_unscreened_plasma_energy_over_polarisations_eV": 2.18, "polarisation_of_plasmon_and_onset": "along c", "lowest_plasmon_eV": 14.73, "interband_onset_eV": null, "reflectance_percent": {"450 nm": 54, "550 nm": 56, "633 nm": 62, "650 nm": 62}, "permittivity_at_633_nm": {"ε1": -4.1, "ε2": 29}, "interband_ε2": {"0.5 eV": 43, "0.75 eV": 39, "1 eV": 38, "1.25 eV": 35, "1.5 eV": 32, "2 eV": 27, "3 eV": 15, "5 eV": 8.7}, "plasmonic_quality_−ε1/ε2_at_633_nm": 0.14, "colour_CIELAB": {"L*": 81, "a*": 2, "b*": 3, "C*": 3}, "sunlight_absorbed_by_an_opaque_piece_percent": 41, "daylight_through_a_10_nm_film_percent": 19, "width_of_hyperbolic_range_eV": 0.0, "absorption_of_a_small_sphere_in_water_um2_per_um3": {"400 to 700 nm": 13, "700 to 1350 nm": 3.9}, "mean_interband_ε2_from_800_to_2500_nm": 37}, "structure": {"cell": {"a": 6.89, "c": 6.202}, "sites": [["Ti", "4f", 0.1517, 0.1517, 0], ["Ti", "4g", 0.324, 0.676, 0], ["Ni", "8j", 0.3733, 0.3733, 0.2185], ["In", "4d", 0, 0.5, 0.25]], "relaxed_in": "r²SCAN", "starting_structure": "a calculated one from the Materials Project"}, "ground_state": {"method": "r²SCAN", "program": "dft", "energy_above_hull_meV_per_atom": 0, "magnetic_order": "none"}, "notes_on_the_results": {"notes": ["The free electrons' plasma energy is 3.03 eV (2.2 across c and 4.3 along c). The plasmon is given for light polarised along c, where the crystal conducts best. That polarisation's ε₁ first rises through zero at 1.34 eV, but with an ε₂ of 22 that is too damped to count as a plasmon. The lowest zero that is sharp, or has little loss, is the plasmon at 14.73 eV.", "For light polarised along c, the ε₂ of the transitions between bands is already over 1 at 0.3 eV, the lowest energy that is looked at, so no onset is given. A clear window, in which it stays under 1 just above the plasmon, is looked for only where the plasmon lies under 5 eV.", "At 633 nm, by axis, ε is −8.2 + 32i across c and 4.0 + 24i along c. Depending on the polarisation, it reflects 66% across c and 54% along c, a contrast of 12 points.", "The absorption of a small sphere of it in water has no strong, clear peak between 0.5 and 5 eV, but rises to 59 μm² per μm³ by 5 eV. The sphere's plasmon needs ε₁ near −3.5 and a small ε₂.", "From 0.35 eV to 1.34 eV, ε₁ is negative for one polarisation and positive for another, and that is the widest of several such stretches. But to count as hyperbolic it has to be larger in size than ε₂ in both, and no such range is 0.05 eV wide. Within that stretch it comes nearest at 0.60 eV, where ε is 30 + 39i across c and −47 + 59i along c."]}, "run_times": {"this_property": ["r²SCAN single point with independent-particle optics (20 atoms, 200 k-points, 170 empty bands): 34 min on 4 vCPUs (AMD EPYC)."]}}